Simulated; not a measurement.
{"material": "amorphous Zr₀.₉Ga₀.₁O₁.₉₅ on GaN", "family": "amorphous insulators on GaN and silicon carbide", "design": {"channel": "GaN", "host": "Zr", "guest": "Ga", "share": 0.1, "nitrogen": 0}, "what": "one cell of amorphous Zr₀.₉Ga₀.₁O₁.₉₅", "formula": "Ga4Zr31O68", "method": "Quenched from the melt with the learned potential PET-MAD, which also gave the vibrations, and relaxed with its cell in r²SCAN (our DFT code). The gap with vibrations is from one snapshot, so its difference from the gap at rest is noisy. A gap is at Γ. It passes over one filled level for every 20 anions, and up to as many empty ones that are spread over fewer than ten atoms. The optical permittivity is from r²SCAN in VASP.", "check_against_measurements": {"summary": "Barriers for holes were compared with 18 photoemission values from three groups, mostly of simple oxides on GaN. A change of insulator within one group's values was 0.63 eV off, against 1.03 eV for predicting no change, but among the metal oxides alone it was hardly better than predicting no change. Barriers for electrons failed the same check (1.6 eV off, no better than no change), and oxynitrides, the interface's own dipole and the other properties are unchecked.", "properties": {"barrier for holes": {"bar": "missed, with an error in a change of 0.63 eV, where 0.5 was allowed and predicting no change gives 1.03", "least_change_taken_as_resolved": "0.65 eV"}}, "failed": {"barrier for electrons": "an error in a change of 1.63 eV, against a bar of 0.50 and 1.60 for predicting no change"}}, "known_limit": "Against 12 measured cases on GaN and SiC, ten of this method's conduction edges were within about 0.8 eV, as often high as low. MgO's was about 3 eV too low, and that of an oxide of Al and Ti 1.5 eV too high. So a change in the barrier for electrons between insulators was no better than predicting none.", "caveats": ["By our own rule, a cell is partly crystallised if its cations' strongest Bragg peak is over half a perfect crystal's. Glassy ones have 0.15 to 0.4 of it, and some lie between.", "The hybrid's gaps of these glasses can miss those of real films by about 2 eV either way. Silica's is 9.9 eV against a measured 8.9 (Afanas'ev and Stesmans, 2000), and MgO's barriers on GaN are 2.3 eV for holes and 0.1 for electrons, against a measured 1.2 and 2.8 (Supardan and colleagues, 2019)."], "quench_ps": 13.8, "partly_crystallised": false, "density_g_cm3": 5.195, "optical_permittivity_zz": 4.381, "gap_ev": {"r2scan": 4.075, "hse06": 5.166, "dielectric_dependent_pbe0": 5.73, "dielectric_dependent_pbe0_with_vibrations": 5.454}, "cations": {"Ga": {"anions_around": 4.75, "median_bond_angstrom": 1.894}, "Zr": {"anions_around": 6.355, "median_bond_angstrom": 2.131}}, "largest_force_left_ev_angstrom": 0.03, "structure_from_learned_potential": {"lattice_angstrom": [[11.037, 0.0, 0.0], [0.0, 11.037, 0.0], [0.0, 0.0, 11.037]], "sites_fractional": [["Ga", 0.4301, 0.2552, 0.6186], ["O", 0.4662, 0.5807, 0.8092], ["Zr", 0.9462, 0.2627, 0.5575], ["Zr", 0.7272, 0.7425, 0.1825], ["Zr", 0.8046, 0.9837, 0.387], ["Zr", 0.1232, 0.313, 0.8046], ["O", 0.7905, 0.4176, 0.7923], ["O", 0.1361, 0.7731, 0.3349], ["O", 0.1843, 0.7549, 0.8548], ["O", 0.3287, 0.9219, 0.1622], ["O", 0.1291, 0.8789, 0.0805], ["O", 0.5652, 0.6103, 0.0953], ["Zr", 0.8102, 0.5663, 0.6868], ["O", 0.6661, 0.6757, 0.6124], ["Zr", 0.3937, 0.4118, 0.8555], ["O", 0.253, 0.2927, 0.9479], ["O", 0.5993, 0.2446, 0.1379], ["Zr", 0.4723, 0.6884, 0.6548], ["O", 0.2078, 0.5112, 0.8083], ["Zr", 0.2791, 0.7824, 0.4715], ["Ga", 0.1787, 0.9171, 0.2481], ["Zr", 0.6192, 0.4256, 0.1312], ["O", 0.5171, 0.3554, 0.7194], ["O", 0.8796, 0.1533, 0.4178], ["O", 0.8132, 0.4034, 0.555], ["O", 0.5236, 0.5576, 0.4902], ["Zr", 0.1368, 0.5604, 0.6337], ["O", 0.5847, 0.2195, 0.5244], ["O", 0.3389, 0.0055, 0.8783], ["O", 0.0763, 0.9815, 0.8202], ["O", 0.0713, 0.3485, 0.1519], ["Zr", 0.2545, 0.3135, 0.1248], ["O", 0.99, 0.6278, 0.7462], ["O", 0.8644, 0.8953, 0.7476], ["Zr", 0.5713, 0.2503, 0.3427], ["Zr", 0.8213, 0.4778, 0.3873], ["O", 0.6565, 0.0863, 0.2936], ["O", 0.2651, 0.9559, 0.3998], ["O", 0.1712, 0.6029, 0.0957], ["Zr", 0.5636, 0.6934, 0.9268], ["Zr", 0.9495, 0.9027, 0.091], ["O", 0.6818, 0.965, 0.5171], ["Zr", 0.2739, 0.8714, 0.975], ["O", 0.9648, 0.7698, 0.9251], ["O", 0.0136, 0.2055, 0.9222], ["Zr", 0.0413, 0.8285, 0.7451], ["O", 0.1649, 0.5221, 0.4462], ["O", 0.7702, 0.2109, 0.943], ["O", 0.5691, 0.3779, 0.9398], ["O", 0.7186, 0.3556, 0.306], ["Zr", 0.7163, 0.1004, 0.1009], ["Zr", 0.4923, 0.9762, 0.2289], ["O", 0.5197, 0.8187, 0.7881], ["O", 0.6918, 0.5951, 0.301], ["O", 0.9463, 0.5971, 0.3042], ["O", 0.3644, 0.3124, 0.4698], ["O", 0.0279, 0.0039, 0.2462], ["Zr", 0.0895, 0.4978, 0.2815], ["O", 0.4706, 0.7915, 0.4914], ["O", 0.8948, 0.6164, 0.5278], ["O", 0.5786, 0.8201, 0.2736], ["Zr", 0.0841, 0.612, 0.9309], ["Zr", 0.9062, 0.327, 0.0229], ["O", 0.1072, 0.1952, 0.4564], ["O", 0.3553, 0.6597, 0.3203], ["O", 0.208, 0.1781, 0.2414], ["O", 0.8998, 0.7418, 0.1408], ["O", 0.5716, 0.1015, 0.7463], ["O", 0.5624, 0.007, 0.0734], ["Zr", 0.4262, 0.9785, 0.7298], ["O", 0.4923, 0.4162, 0.28], ["Zr", 0.9732, 0.7514, 0.429], ["Ga", 0.6678, 0.0989, 0.6078], ["O", 0.0517, 0.4018, 0.6453], ["Zr", 0.0183, 0.1918, 0.2831], ["O", 0.39, 0.7339, 0.0093], ["Zr", 0.2778, 0.1406, 0.4286], ["O", 0.9761, 0.3701, 0.3667], ["O", 0.7324, 0.6595, 0.8345], ["O", 0.3177, 0.6076, 0.5827], ["Zr", 0.372, 0.4932, 0.4171], ["O", 0.7925, 0.7891, 0.3699], ["O", 0.3278, 0.8428, 0.6477], ["Zr", 0.3575, 0.6043, 0.1431], ["O", 0.2965, 0.3077, 0.7257], ["O", 0.846, 0.9927, 0.9684], ["O", 0.1119, 0.7464, 0.5766], ["O", 0.8809, 0.1949, 0.1561], ["O", 0.7941, 0.9438, 0.1944], ["O", 0.2696, 0.45, 0.2492], ["O", 0.0354, 0.1831, 0.6967], ["Ga", 0.8042, 0.808, 0.879], ["O", 0.3641, 0.0985, 0.5943], ["O", 0.9477, 0.9162, 0.4873], ["Zr", 0.6683, 0.2937, 0.8098], ["O", 0.7926, 0.452, 0.0853], ["O", 0.4262, 0.1308, 0.3118], ["O", 0.0199, 0.4401, 0.924], ["Zr", 0.9212, 0.0842, 0.8161], ["O", 0.3807, 0.4501, 0.0484], ["O", 0.8046, 0.1708, 0.6813], ["Zr", 0.6239, 0.7125, 0.4336], ["O", 0.6912, 0.8034, 0.0065]]}, "structure_after_r2scan": {"lattice_angstrom": [[10.998, -0.038, -0.012], [-0.038, 11.047, -0.08], [-0.012, -0.08, 11.037]], "sites_fractional": [["Ga", 0.4285, 0.2548, 0.6201], ["O", 0.4684, 0.5806, 0.807], ["Zr", 0.9451, 0.2631, 0.5575], ["Zr", 0.731, 0.737, 0.1814], ["Zr", 0.8068, 0.9827, 0.3849], ["Zr", 0.1218, 0.3169, 0.8053], ["O", 0.7892, 0.4176, 0.7927], ["O", 0.135, 0.7696, 0.332], ["O", 0.1848, 0.7588, 0.8576], ["O", 0.3305, 0.9077, 0.1703], ["O", 0.1298, 0.8976, 0.0773], ["O", 0.5679, 0.6103, 0.094], ["Zr", 0.811, 0.5653, 0.6869], ["O", 0.6695, 0.6737, 0.6078], ["Zr", 0.3945, 0.4137, 0.8567], ["O", 0.251, 0.296, 0.9481], ["O", 0.5974, 0.244, 0.1389], ["Zr", 0.4727, 0.687, 0.6532], ["O", 0.2049, 0.5141, 0.8088], ["Zr", 0.2801, 0.7818, 0.4704], ["Ga", 0.1759, 0.9155, 0.2498], ["Zr", 0.6185, 0.4259, 0.1356], ["O", 0.5176, 0.3539, 0.7213], ["O", 0.8791, 0.1529, 0.4171], ["O", 0.8115, 0.403, 0.5553], ["O", 0.5189, 0.5599, 0.4904], ["Zr", 0.1341, 0.561, 0.6322], ["O", 0.5828, 0.2179, 0.5241], ["O", 0.3434, 0.0027, 0.8802], ["O", 0.0808, 0.9866, 0.81], ["O", 0.0723, 0.349, 0.1509], ["Zr", 0.2573, 0.3148, 0.125], ["O", 0.9912, 0.6288, 0.7484], ["O", 0.8678, 0.8955, 0.7453], ["Zr", 0.568, 0.2484, 0.3426], ["Zr", 0.8205, 0.4763, 0.3889], ["O", 0.6555, 0.0849, 0.2918], ["O", 0.2599, 0.9548, 0.4037], ["O", 0.1722, 0.6109, 0.0949], ["Zr", 0.5648, 0.6942, 0.9266], ["Zr", 0.9483, 0.9043, 0.0894], ["O", 0.6832, 0.966, 0.5139], ["Zr", 0.2776, 0.8721, 0.9786], ["O", 0.9656, 0.7754, 0.9253], ["O", 0.0108, 0.208, 0.9199], ["Zr", 0.0456, 0.8286, 0.7453], ["O", 0.1624, 0.5212, 0.4445], ["O", 0.7659, 0.2127, 0.9467], ["O", 0.5669, 0.378, 0.9422], ["O", 0.716, 0.354, 0.3089], ["Zr", 0.7147, 0.1, 0.1004], ["Zr", 0.495, 0.9717, 0.2319], ["O", 0.5239, 0.8183, 0.7875], ["O", 0.6896, 0.5906, 0.299], ["O", 0.9425, 0.5959, 0.3039], ["O", 0.3632, 0.3115, 0.4716], ["O", 0.0256, 0.0034, 0.2511], ["Zr", 0.0869, 0.4995, 0.2788], ["O", 0.4715, 0.7941, 0.4917], ["O", 0.9019, 0.6137, 0.5301], ["O", 0.5816, 0.8164, 0.271], ["Zr", 0.0827, 0.6136, 0.9312], ["Zr", 0.9061, 0.3263, 0.0246], ["O", 0.1066, 0.1965, 0.456], ["O", 0.3566, 0.66, 0.3234], ["O", 0.2088, 0.1801, 0.2417], ["O", 0.9051, 0.7418, 0.1418], ["O", 0.5741, 0.1006, 0.7462], ["O", 0.5599, 0.0039, 0.0749], ["Zr", 0.4289, 0.9765, 0.7304], ["O", 0.4875, 0.411, 0.281], ["Zr", 0.973, 0.7504, 0.4283], ["Ga", 0.6676, 0.0996, 0.6058], ["O", 0.0498, 0.4028, 0.6451], ["Zr", 0.0193, 0.1925, 0.2828], ["O", 0.3927, 0.7335, 0.0077], ["Zr", 0.2763, 0.1389, 0.4308], ["O", 0.975, 0.3702, 0.3653], ["O", 0.734, 0.6601, 0.832], ["O", 0.3155, 0.6063, 0.5818], ["Zr", 0.367, 0.491, 0.4175], ["O", 0.792, 0.7861, 0.3693], ["O", 0.3302, 0.8391, 0.6491], ["Zr", 0.3576, 0.6093, 0.1437], ["O", 0.2956, 0.3105, 0.7264], ["O", 0.8468, 0.9951, 0.966], ["O", 0.1127, 0.7476, 0.5757], ["O", 0.8816, 0.1932, 0.1562], ["O", 0.7939, 0.9423, 0.1928], ["O", 0.2675, 0.4549, 0.2478], ["O", 0.0362, 0.1858, 0.695], ["Ga", 0.8049, 0.8104, 0.8757], ["O", 0.3634, 0.0971, 0.5964], ["O", 0.9492, 0.9161, 0.4842], ["Zr", 0.6676, 0.2925, 0.8119], ["O", 0.7924, 0.4509, 0.0896], ["O", 0.4246, 0.125, 0.3143], ["O", 0.0176, 0.4425, 0.9274], ["Zr", 0.9244, 0.0825, 0.8105], ["O", 0.3797, 0.4537, 0.0501], ["O", 0.8051, 0.1707, 0.68], ["Zr", 0.6215, 0.7111, 0.4308], ["O", 0.6953, 0.8018, 0.0068]]}, "run_times": ["r²SCAN and HSE06 on the channel's crystal in our DFT code (4 atoms): 11 s on 16 vCPUs (Intel Xeon).", "melt, quench and vibrations of the glass with PET-MAD, 6 runs (103 atoms): 2,707 to 3,228 s each on 4 vCPUs (AMD EPYC).", "r²SCAN relaxation of the glass in our DFT code, 6 runs (103 atoms): 132 to 308 s each on 16 vCPUs (AMD EPYC).", "levels of the glass in our DFT code, once with HSE06 and twice with dielectric-dependent PBE0, 6 runs (103 atoms): 269 to 403 s each on 16 vCPUs (AMD EPYC, Intel Xeon).", "melt and quench of the insulator on the channel with PET-MAD, 10 runs (286 atoms): 1,227 to 2,098 s each on 16 vCPUs (AMD EPYC).", "r²SCAN relaxation of the stack in our DFT code, 10 runs (376 atoms): 314 to 930 s each on 16 vCPUs (Intel Xeon)."]}